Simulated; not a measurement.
{"reaction": "[Zn(OtBu)2]2 → 2 Zn(OtBu)2", "what": "Splitting the dimer of bis(tert-butoxo)zinc, in the gas", "ligands": {"OtBu": "tert-butoxo"}, "about": "Each species is calculated as one uncharged molecule in vacuum, in its lowest form found, whatever its form in a real solid, liquid or vapour. Molecules are chosen to fill series, and some have never been made.", "series": ["Splitting the dimer of M(OtBu)2, in the gas", "Splitting the dimer of Zn(OtBu)Z, in the gas", "Splitting the dimer of ZnZ2, in the gas"], "method": {"program": "The DFT code, in Gaussian basis sets, with all electrons and scalar relativity (X2C).", "structures": "Shapes, conformers and spins were searched with the learned potential OrbMol-v2. The lowest few of each spin were then relaxed in PBE0-D3(BJ), which also gave the harmonic vibrations. That used x2c-TZVPPall on C and H, and the energies' basis on other atoms.", "energies": "Single points on those structures, each with a search for lower electronic states, in x2c-TZVPPall (quadruple zeta from K on) with added diffuse functions, and with no counterpoise correction. Open shells are unrestricted, and so is a singlet where that lowers it. Each species has the spin that is lowest in ωB97M-V, which is the main method. ωB97M(2) is a double hybrid.", "thermal_terms": "An ideal gas at 1 bar, of rigid rotors with PBE0-D3(BJ)'s unscaled harmonic vibrations. The entropy of modes under about 100 cm⁻¹ is damped by Grimme's formula. Only one conformer counts, so entropies and free energies of floppy molecules are rough. All the methods share these terms, and the spin–orbit shift.", "charges_and_bond_orders": "Intrinsic charges and spin populations come from the DFT code's own form of intrinsic atomic orbitals, and bond orders are Wiberg–Mayer indices in similar orbitals.", "spin_orbit_coupling": "Only degenerate radicals' first-order lowering is counted, from their PBE0 orbitals, or for a free atom from the DFT code's built-in PBE atom."}, "check_against_measurements": "This reaction counts as unchecked, as the check had too few cases like it. On 20 measured enthalpies of splitting dimers (halides of Li, Na, K, Al, Ga, In, Sn and Fe, and Al2Me6), ωB97M-V is off by a mean of 5 kJ/mol (3.1%), and passes the marks that were set beforehand.", "check_of_the_search": "Of 139 random reactions that were searched again, with 2.5 times the effort and other random starts, 0 of 263 species and 2 of 32 saddles came out over 4 kJ/mol lower. The largest fall in a barrier was 41 kJ/mol (13%). The reaction enthalpies moved by a mean of 0.1 kJ/mol (0.04%). That leaves out 1 whose repeat hadn't ended.", "products_less_reactants": {"enthalpy_at_298_K_kJ_per_mol": {"ωB97M-V": 180.0, "PBE0-D3(BJ)": 171.2, "r²SCAN-D4": 169.6, "ωB97M(2)": 177.3}, "agreement": "The 4 values agree on its sign. They span 10 kJ/mol, or 6% of ωB97M-V's.", "its_parts_kJ_per_mol": {"ωB97M-V electronic energy": 186.9, "spin–orbit shift": 0.0, "PBE0-D3(BJ) zero-point energy": -6.0, "heating to 298 K": -0.9}, "PBE0-D3(BJ)_entropy_at_298_K_J_per_mol_K": 215, "ωB97M-V_Gibbs_energy_at_1_bar_kJ_per_mol": {"298 K": 116, "500 K": 70, "700 K": 25}, "D3(BJ)_dispersion's_part_of_PBE0's_value_kJ_per_mol": 34.9}, "ceilings_on_the_rate": {"method": "A rough ceiling, as no path was searched: the equilibrium constant, times the rate at which the two products would rejoin if every collision of hard spheres 5 Å across did so, and at most kT/h. A barrier to rejoining, a change of spin or the need to line up makes the real rate lower, perhaps by powers of ten. It's the forward rate alone, in the high-pressure limit, so a small molecule at a reactor's pressure can be far slower, and a surface far faster. The rates aren't checked against measurements, and an error of 10 kJ/mol changes one 8-fold at 300 °C. The methods share their entropies, whose error can be tenfold too, and isn't in the spread.", "200 °C": {"log10_of_the_rate_per_s": {"ωB97M-V": 0.8, "PBE0-D3(BJ)": 1.8, "r²SCAN-D4": 2.0, "ωB97M(2)": 1.1}, "spread_across_methods_in_powers_of_ten": 1.1, "in_ωB97M-V": {"set_by": "the products' parting", "ΔH_kJ_per_mol": 177, "log10_of_the_prefactor_of_exp(−ΔH/RT)_per_s": 20.4}}, "300 °C": {"log10_of_the_rate_per_s": {"ωB97M-V": 4.3, "PBE0-D3(BJ)": 5.1, "r²SCAN-D4": 5.3, "ωB97M(2)": 4.6}, "spread_across_methods_in_powers_of_ten": 0.9, "in_ωB97M-V": {"set_by": "the products' parting", "ΔH_kJ_per_mol": 176, "log10_of_the_prefactor_of_exp(−ΔH/RT)_per_s": 20.3}}, "400 °C": {"log10_of_the_rate_per_s": {"ωB97M-V": 6.8, "PBE0-D3(BJ)": 7.4, "r²SCAN-D4": 7.6, "ωB97M(2)": 7.0}, "spread_across_methods_in_powers_of_ten": 0.8, "in_ωB97M-V": {"set_by": "the products' parting", "ΔH_kJ_per_mol": 174, "log10_of_the_prefactor_of_exp(−ΔH/RT)_per_s": 20.3}}}, "species": [{"species": "[Zn(OtBu)2]2", "name": "bis(tert-butoxo)zinc dimer", "formula": "C16H36O4Zn2", "spin": "singlet", "starts_relaxed": {"by the learned potential": 72, "by DFT, until clearly higher": 2}, "in_PBE0-D3(BJ)": {"bonds_to_the_centre": [{"ligand": "OtBu", "count": 2, "distances_Å": {"Zn–O": 1.792}, "bond_order": 0.46, "relaxed_force_constant_N_per_m": 308, "ligand's_intrinsic_charge_e": -0.72}, {"ligand": "OtBu", "count": 2, "binds": "bridging", "distances_Å": {"Zn–O": [1.887, 1.974]}, "sum_of_those_bonds'_orders": 0.5, "ligand's_intrinsic_charge_e": -0.74}], "angles_degrees": {"O–Zn–O": [82, 119, 158]}, "distance_between_the_centres_Å": 2.88, "bond_order_between_the_centres": 0.0, "centre's_charge_e": {"intrinsic": 1.46, "Bader": 1.28}, "dipole_moment_D": 0.19, "highest_filled_level_eV": -6.95, "orbital_gap_eV": 6.28, "zero_point_energy_kJ_per_mol": 1321.1, "entropy_at_298_K_J_per_mol_K": 806, "strongest_harmonic_infrared_bands_[cm⁻¹,km/mol]": [[971, 299], [1013, 241], [1213, 188], [1232, 338], [3128, 202]], "atoms_Å": "Zn 0.000 0.000 0.000; C -0.671 -3.117 -1.174; C 0.695 -2.698 -0.641; C 1.350 -3.872 0.078; C 1.592 -2.234 -1.784; O 0.551 -1.676 0.314; H -1.162 -2.279 -1.674; H -1.306 -3.439 -0.347; H -0.592 -3.937 -1.892; H 0.723 -4.191 0.912; H 2.320 -3.571 0.476; H 1.496 -4.721 -0.594; H 2.562 -1.923 -1.393; H 1.752 -3.022 -2.524; H 1.144 -1.380 -2.302; C 0.316 -0.086 3.317; C 0.880 1.163 2.657; C 0.652 2.377 3.539; C 2.361 0.984 2.355; O 0.183 1.353 1.426; H 0.447 -0.954 2.668; H 0.822 -0.284 4.263; H -0.749 0.045 3.519; H 1.128 2.246 4.513; H -0.416 2.536 3.699; H 1.074 3.275 3.083; H 2.510 0.109 1.720; H 2.936 0.841 3.272; H 2.754 1.864 1.840; Zn -0.100 2.860 0.326; C 0.362 6.875 -0.385; C 0.466 5.656 0.526; C 1.932 5.382 0.848; C -0.322 5.904 1.808; O -0.088 4.578 -0.185; H -0.683 7.060 -0.637; H 0.910 6.694 -1.311; H 0.769 7.768 0.094; H 2.485 5.193 -0.074; H 2.026 4.500 1.488; H 2.400 6.220 1.368; H -0.273 5.030 2.463; H 0.065 6.762 2.363; H -1.370 6.089 1.567; C 0.408 2.074 -3.034; C -0.904 1.700 -2.360; C -1.906 2.839 -2.475; C -1.476 0.429 -2.962; O -0.658 1.479 -0.971; H 1.142 1.273 -2.912; H 0.268 2.247 -4.103; H 0.809 2.988 -2.591; H -2.124 3.057 -3.522; H -1.510 3.744 -2.009; H -2.839 2.568 -1.978; H -0.755 -0.389 -2.905; H -1.727 0.576 -4.014; H -2.383 0.132 -2.431"}}, {"species": "Zn(OtBu)2", "name": "bis(tert-butoxo)zinc", "formula": "C8H18O2Zn", "spin": "singlet", "starts_relaxed": {"by the learned potential": 32, "by DFT, until clearly higher": 3}, "in_PBE0-D3(BJ)": {"bonds_to_the_centre": [{"ligand": "OtBu", "count": 2, "distances_Å": {"Zn–O": 1.758}, "bond_order": 0.48, "relaxed_force_constant_N_per_m": 356, "ligand's_intrinsic_charge_e": -0.7}], "angles_degrees": {"O–Zn–O": [174]}, "centre's_charge_e": {"intrinsic": 1.41, "Bader": 1.21}, "dipole_moment_D": 1.52, "highest_filled_level_eV": -7.35, "orbital_gap_eV": 6.67, "zero_point_energy_kJ_per_mol": 657.6, "entropy_at_298_K_J_per_mol_K": 511, "strongest_harmonic_infrared_bands_[cm⁻¹,km/mol]": [[1008, 219], [1218, 210], [3026, 109], [3102, 165], [3136, 160]], "atoms_Å": "Zn 0.000 0.000 0.000; C -1.136 -0.197 -2.997; C -1.687 0.854 -2.041; C -0.947 2.173 -2.230; C -3.178 1.049 -2.281; O -1.558 0.413 -0.703; H -0.060 -0.334 -2.838; H -1.633 -1.154 -2.830; H -1.278 0.091 -4.041; H -1.316 2.915 -1.520; H -1.075 2.566 -3.241; H 0.126 2.039 -2.061; H -3.706 0.108 -2.125; H -3.574 1.784 -1.579; H -3.372 1.396 -3.298; C 1.316 -2.709 1.211; C 2.187 -1.559 0.722; C 2.577 -1.780 -0.735; C 3.436 -1.444 1.585; O 1.497 -0.332 0.861; H 0.416 -2.799 0.592; H 1.005 -2.532 2.242; H 1.844 -3.664 1.166; H 3.166 -2.691 -0.863; H 3.162 -0.934 -1.099; H 1.682 -1.876 -1.361; H 4.048 -0.607 1.245; H 4.035 -2.356 1.539; H 3.155 -1.262 2.623"}}], "notes_on_the_results": {"remarks": ["The dimer is bridged by 2 OtBu."]}, "run_times": ["search over shapes, conformers and spins, with the learned potential OrbMol-v2, 2 runs (29 to 58 atoms): 130 to 1,487 s each on 4 vCPUs (AMD EPYC).", "PBE0-D3(BJ) relaxations and vibrations, in the DFT code (58 atoms): 1,146 s on 32 vCPUs (AMD EPYC).", "single points in four functionals, with PBE0's charges and bond orders, in the DFT code (58 atoms): 608 s on 32 vCPUs (Intel Xeon).", "PBE0-D3(BJ) relaxations and vibrations, in the DFT code (29 atoms): 481 s on 16 vCPUs (AMD EPYC).", "single points in four functionals, with PBE0's charges and bond orders, in the DFT code (29 atoms): 158 s on 16 vCPUs (AMD EPYC)."]}